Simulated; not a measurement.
{"material": "amorphous As₃₁Ge₂₅Se₄₄", "nominal_atomic_percent": {"As": 31.0, "Ge": 25.0, "Se": 44.0}, "how_its_cells_were_made": "A learned potential (a NEP) cooled 6 melts of about 100 atoms (starting temperature 1200 K) at 0.7 K/ps, under 0.3 GPa, and another, PET-MAD, annealed them. VASP, in r²SCAN+rVV10 without spin, then relaxed each glass's atoms and volume at 0 K. The melts were cooled under a load, which was chosen to bring six trial glasses near their measured densities. So fast a quench leaves more disorder than a real glass has, and the composition may really crystallise or unmix.", "cell": "Number 3 of 6. One cell's values scatter about the glass's.", "atoms_in_the_cell": {"As": 30, "Ge": 24, "Se": 43}, "structure": {"method": "A learned potential's quench, last relaxed in r²SCAN+rVV10 by our DFT code.", "cubic_cell_side_angstrom": 13.958, "positions_angstrom": {"As": [[8.81, 10.42, 2.57], [9.23, 6.15, 4.81], [10.59, 10.06, 4.25], [4.93, 0.73, 6.22], [2.94, 1.45, 7.54], [8.47, 3.8, 4.37], [12.82, 1.44, 10.29], [10.32, 9.74, 8.52], [1.65, 8.63, 4.98], [6.59, 1.96, 7.59], [10.6, 12.27, 8.49], [13.34, 3.6, 13.96], [2.01, 10.98, 4.12], [10.21, 7.55, 12.76], [12.21, 9.71, 2.45], [9.94, 2.23, 5.59], [8.85, 12.89, 3.14], [12.72, 5.25, 10.5], [10.67, 12.51, 4.84], [7.09, 9.17, 3.91], [5.18, 13.7, 9.47], [1.35, 8.72, 10.92], [0.57, 11.41, 12.69], [6.54, 9.97, 10.5], [5.72, 6.09, 6.31], [11.56, 5.52, 5.42], [4.9, 2.57, 4.44], [12.69, 13.56, 3.95], [11.49, 4.48, 12.42], [5.08, 10.13, 2.89]], "Ge": [[10.78, 2.48, 11.22], [3.31, 8.0, 12.26], [1.66, 13.47, 11.46], [1.09, 0.0, 6.38], [6.39, 3.99, 0.8], [3.21, 13.1, 2.49], [5.75, 10.03, 0.51], [10.52, 3.16, 7.78], [6.54, 3.78, 5.85], [2.8, 4.62, 13.87], [12.1, 7.49, 11.21], [11.88, 0.59, 1.77], [1.57, 5.38, 3.38], [13.76, 11.54, 2.97], [12.44, 12.96, 10.09], [7.32, 7.35, 2.23], [6.36, 9.13, 8.2], [3.66, 7.03, 8.93], [2.71, 2.65, 5.47], [13.5, 8.14, 3.81], [7.03, 12.03, 9.25], [9.12, 2.5, 0.51], [5.15, 13.33, 12.82], [8.89, 9.37, 10.5]], "Se": [[6.16, 0.93, 11.29], [12.34, 12.24, 12.4], [3.69, 0.44, 0.3], [13.49, 1.19, 0.03], [9.88, 9.94, 12.58], [9.61, 6.7, 2.46], [9.71, 1.01, 12.73], [5.5, 12.45, 3.24], [9.08, 2.99, 9.63], [13.52, 6.22, 2.43], [8.38, 4.59, 13.61], [4.83, 3.81, 12.99], [7.06, 1.78, 1.46], [12.48, 7.65, 5.92], [1.36, 6.88, 9.33], [12.54, 1.9, 7.96], [10.82, 5.5, 7.72], [13.91, 7.93, 12.71], [3.12, 7.19, 3.74], [5.85, 5.45, 2.64], [6.93, 11.92, 13.55], [1.19, 3.77, 12.33], [3.62, 10.08, 13.4], [1.01, 4.34, 5.42], [10.89, 2.77, 2.11], [7.41, 7.02, 7.82], [12.4, 9.26, 9.65], [4.95, 6.95, 10.93], [3.9, 12.18, 11.01], [10.15, 12.97, 1.13], [9.01, 13.08, 10.1], [1.89, 0.82, 4.02], [2.4, 3.62, 2.03], [4.21, 5.02, 7.84], [1.95, 11.64, 6.38], [4.06, 8.99, 7.62], [6.89, 8.01, 13.93], [8.84, 6.98, 10.82], [7.29, 11.06, 7.06], [8.31, 0.7, 6.41], [2.91, 6.92, 0.36], [1.03, 12.25, 1.01], [0.67, 12.42, 9.36]]}}, "density": {"method": "The volume that VASP's r²SCAN+rVV10 gave after the learned potential's quench.", "known_error": "It was about 4% under the measured density in 32 chalcogenide glasses and films.", "g_per_cm3": 4.51}, "thermal_conductivity": {"method": "Calculated by the harmonic theory of Allen and Feldman, in r²SCAN+rVV10 without spin, by our plane-wave PAW DFT code. That relaxed the cell's atoms again at its volume, to 0.003 eV/Å, and found its force constants by perturbation theory, at 300 eV and Γ. They were interpolated to 4×4×4 wavevectors. The long-ranged forces of the Born charges are left out in this cell, where the filled and empty levels at that k-point, which may be a defect's, lie within 0.5 eV, and the levels there are smeared by 0.05 eV. A mode's diffusivity sums its couplings to the others by the heat flux, and we gave that sum's delta function a Gaussian's standard deviation of 0.45 meV, which is four spacings of the lower half of the modes. The modes have Bose–Einstein statistics, and the structure is frozen at every temperature. Anharmonicity, the long free paths of sound waves, any electrons' heat and a film's interfaces are left out.", "known_error": "It usually reads low, and it failed its check on changes. For about 35 chalcogenide glasses and films at room temperature, it gave a median of about 0.75 of the measured value, and 0.6 to 1.15 for eight in ten. Most bulk selenides read about 0.7, as did Ge₂Sb₂Te₅, the best-measured film, while one laboratory's films and two Te-rich glasses mostly read high. It followed the changes among bulk Ge–Ga–Se glasses, but among like tellurides it did worse than assuming none. Other temperatures are unchecked, and many such glasses soften or crystallise below 600 K.", "at_300_k_w_per_m_k": 0.164, "along_x_y_and_z_at_300_k_w_per_m_k": [0.194, 0.177, 0.121], "by_temperature_w_per_m_k": {"100 K": 0.147, "150 K": 0.157, "200 K": 0.161, "250 K": 0.163, "300 K": 0.164, "400 K": 0.165, "500 K": 0.166, "600 K": 0.166}}, "run_times": ["r²SCAN+rVV10 relaxation, perturbation theory and Allen–Feldman sums in our DFT code (97 atoms): 903 s on 16 vCPUs (AMD EPYC)."]}